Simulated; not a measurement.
{"formula": "Ba2Ag3In4Ge", "space_group": "P-4m2", "property": "electric field gradients and quadrupole couplings", "method": {"name": "r²SCAN", "program": "dft", "known_error": "In our tests on 74 crystals, 83 quadrupole couplings of various elements lay typically 10% from the measured ones, and within 25% four times in five, though small ones can be far off."}, "notes": ["The gradients are for atoms at rest. Vzz is the tensor's principal value of largest size. A coupling is the size of eQVzz/h, for the isotope's tabulated quadrupole moment Q (Stone, IAEA, INDC(NDS)-0833, 2021). A site's number counts its element's sites in the structure's order.", "Spin–orbit coupling is left out, which can move the gradients at and beside In. In our tests it moved some heavy elements' by next to nothing, and Bi's in Bi₂Se₃ by over half."], "caution": "Some of these results are doubtful; see the notes after them.", "values": {"sites": {"Ba": {"Vzz_1e21_V_per_m2": -3.8, "asymmetry": 0.62, "isotope": "137Ba", "quadrupole_coupling_size_MHz": 21.7, "highest_NQR_line_MHz": 11.5}, "Ag1": {"Vzz_1e21_V_per_m2": -4.15, "asymmetry": 0.0}, "Ag2": {"Vzz_1e21_V_per_m2": -2.0, "asymmetry": 0.38}, "In1": {"Vzz_1e21_V_per_m2": -8.25, "asymmetry": 0.0, "Vzz_axis": "along c", "isotope": "115In", "quadrupole_coupling_size_MHz": 154, "highest_NQR_line_MHz": 25.7}, "In2": {"Vzz_1e21_V_per_m2": -5.48, "asymmetry": 0.0, "Vzz_axis": "along c", "isotope": "115In", "quadrupole_coupling_size_MHz": 102, "highest_NQR_line_MHz": 17.0}, "In3": {"Vzz_1e21_V_per_m2": 3.67, "asymmetry": 0.6, "Vzz_axis": "at right angles to c", "isotope": "115In", "quadrupole_coupling_size_MHz": 68.5, "highest_NQR_line_MHz": 11.1}, "Ge": {"Vzz_1e21_V_per_m2": -7.97, "asymmetry": 0.0, "isotope": "73Ge", "quadrupole_coupling_size_MHz": 37.8, "highest_NQR_line_MHz": 6.3}}}, "structure": {"cell": {"a": 4.775, "c": 11.758}, "sites": [["Ba", "2g", 0, 0.5, 0.2451], ["Ag", "1a", 0, 0, 0], ["Ag", "2g", 0, 0.5, 0.6336], ["In", "1c", 0.5, 0.5, 0.5], ["In", "1d", 0, 0, 0.5], ["In", "2g", 0, 0.5, 0.8707], ["Ge", "1b", 0.5, 0.5, 0]], "relaxed_in": "r²SCAN", "starting_structure": "a calculated one from the Alexandria database"}, "ground_state": {"method": "r²SCAN", "program": "dft", "energy_above_hull_meV_per_atom": 58, "magnetic_order": "none"}, "notes_on_the_results": {"notes": ["At In2, a coarser mesh of k-points changes the gradient by 10%.", "By Löwdin's projections, In1's p orbital along the axis of Vzz holds 0.86 electrons, and the two across it 0.69 each on average; In2's p orbital along the axis of Vzz holds 0.83 electrons, and the two across it 0.69 each on average; In3's p orbital along the axis of Vzz holds 0.64 electrons, and the two across it 0.78 each on average. These counts move charge from anions to cations, so they compare only between sites with like neighbours, and to about 0.03 electron. In our tests an imbalance of under 0.2 electron followed the gradient poorly.", "At Ba, Ag1, Ag2 and Ge, a coarser mesh of k-points may change the gradient by up to a quarter, or by 0.04 × 10²¹ V/m² where it is small."]}, "run_times": {"this_property": ["r²SCAN single point with electric field gradients, 2 runs (10 atoms): 19 s (726 k-points) and 29 s (1,440 k-points) on 16 vCPUs (AMD EPYC).", "r²SCAN single point (10 atoms, 384 k-points): 52 s on 4 vCPUs (AMD EPYC).", "Together these used 16 vCPU-minutes."]}}